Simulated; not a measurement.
{"formula": "PbCl2", "space_group": "Pnma", "property": "band gap", "method": {"name": "HSE06, without phonons or spin–orbit coupling, but for the values that name the coupling", "program": "dft", "known_error": "In our tests on ten halides of Tl or Pb, HSE06 without spin–orbit coupling missed the measured gap by 0.3 eV on average, either way."}, "notes": ["The change that spin–orbit coupling makes to the gap is from HSE06 made self-consistent with it.", "In our tests on five halides of Tl or Pb, HSE06's gap with the coupling was 0.4 to 1.0 eV narrower than the measured one.", "Coordinates of k are in the reciprocal axes of the conventional cell."], "caution": "The crystal's structure or ground state is in some doubt; see the notes after the results.", "values": {"band_gap_eV": 3.97, "gap_type": "indirect", "valence_top_at": "zone-boundary point k = (0, 0.5, 0.5)", "conduction_bottom_at": "Γ", "least_direct_gap_eV": 4.13, "least_direct_gap_at": "Γ", "band_gap_with_spin_orbit_eV": 3.35, "least_direct_gap_with_spin_orbit_eV": 3.51}, "measured": ["Measured: band gap 4.88 eV (orthorhombic, 298 K).", "Measured: band gap 4.86 eV (orthorhombic, 5 K, from n=1 and n=2 excitons, assumed hydrogenic, exciton series).", "Measured: band gap 4.86 eV (probably a direct gap, at an unstated temperature, from optical spectra, on microcrystals embedded in NaCl)."], "structure": {"cell": {"a": 7.715, "b": 4.138, "c": 9.826}, "sites": [["Pb", "4c", 0.1866, 0.25, 0.1578], ["Cl", "4c", 0.001, 0.25, 0.6883], ["Cl", "4c", 0.3331, 0.25, 0.4469]], "relaxed_in": "r²SCAN+rVV10", "starting_structure": "a calculated one from the Materials Project"}, "ground_state": {"method": "r²SCAN+rVV10", "program": "dft", "energy_above_hull_meV_per_atom": 16, "band_gap_eV": 3.41, "band_gap_with_spin_orbit_eV": 2.8, "magnetic_order": "none"}, "notes_on_the_results": {"notes": ["The remaining notes are on the crystal's structure and ground state.", "The crystal's relaxation began in space group P2_1/c with 24 atoms in the primitive cell, and ended within 0.03 Å of the higher symmetry of space group Pnma.", "The crystal lies 16 meV per atom above another structure of this formula, a measured one (COD 9009195) in space group Pnma too but with its atoms arranged differently."]}, "run_times": {"this_property": ["HSE06 single point with band energies, 2 runs (12 atoms): 11 s (16 k-points, bands at 1 k-point) and 19 s (20 k-points, bands at 7 k-points) on 16 vCPUs (AMD EPYC).", "HSE06+SOC single point with band energies (12 atoms, 16 k-points, bands at 1 k-point): 70 s on 16 vCPUs (AMD EPYC).", "Together these used 27 vCPU-minutes."]}}